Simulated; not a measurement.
{"title": "The binding of Mn–Mn pairs in fcc-Co", "host": {"structure": "face-centred cubic", "space_group": "Fm-3m (225)", "sites_in_the_supercell": 108, "its_shortest_side_Å": 10.5}, "method": "Plane-wave PAW DFT in VASP 6.6.1, at 0 K and with no zero-point energy, in one periodic supercell of the ideal crystal. The learned potential PET-MAD proposed starts, and r²SCAN relaxed them. PBEsol and RPBE are single points on those structures, scaled to each one's own volume, and might themselves prefer others. All three share r²SCAN's corrections for a denser k-mesh and for elastic images. Relaxations were at a fixed lattice, at 420 eV on a 2×2×2 shifted mesh. The pairs' began shaken, and any symmetry that they nearly ended with was then made exact. The guests' values are from final single points at 500 eV, on a 4×4×4 shifted mesh, with Gaussian smearing of 0.2 eV extrapolated to none. The denser mesh is 6×6×6 shifted, with r²SCAN's density held, so VASP warns of its stress and forces, which aren't used. The potential relaxed 16 placings of the pair, and r²SCAN 4 of those: the nearest few, and the potential's lowest. So a lower form, or a bound one further apart, can have been missed. The host is ferromagnetic, and a negative moment is opposed to it. Alone, Mn started with a moment each way. In a pair, each moment started the way that was lower alone.", "definitions": "A binding energy is the total energy of the two lone guests' cells, less that of the pair's cell and the perfect one, so it's positive where they attract. It's corrected for each cell's elastic energy with its periodic images, by point dipoles in an anisotropic continuum, from r²SCAN's stresses and stiffness in all three methods. Each guest is on the site that r²SCAN found lowest for it alone, of those listed as tried, and may shift in a pair. Only the lowest place of each sort is given, and another, such as a second kind of void, can lie within 0.03 eV. The host lacks only the atoms that the guests replace. No further vacancy, antisite or third guest takes part, and nothing precipitates, though any of those may lie far lower. Spins are collinear, with no spin–orbit coupling. A relaxation volume is that by which the free crystal would swell, and a moment is that in the atom's own sphere. A guest's neighbours are the host's atoms up to 0.35 Å beyond its nearest. A lone guest's offset of under 0.1 Å from its site may only be left from a shaken start.", "lab_check": "Pairs of two substitutional guests narrowly missed one of our marks against measurements. For five first-neighbour pairs of In in Cu and Ag, measured by perturbed angular correlation (tabulated by Baumvol et al., Phys. Rev. B 22, 5115), r²SCAN's mean error is 0.032 eV, or 29% of their mean binding, where the mark was 30%. But its mean error in their differences is 78% of the mean difference, where the mark was 70%. The sign is right in those five, and in five of six others of In in Ag (measured by Sternik and Królas). The sixth, In–Mn, attracts in the lab, while r²SCAN finds next to no binding. No other host, and no non-metal guest, was checked.", "known_errors": "The cell's size is probably the largest error. Going from 108 to 256 atoms moved r²SCAN's binding energy of the closest pair by 0.004 eV (2%) for Al–Al in Cu and 0.005 (10%) for Cu–Cu in Al, but by 0.08 (48%) for Ti–O in Al, whose greatest fell by 0.06 (60%). So one of under about 0.1 eV may be the cell's, even where the methods agree. Relaxing at the coarser settings can leave 0.02 eV, which is 20% of a weak binding of 0.1 eV. In five cases, denser meshes moved r²SCAN's by up to 0.024 eV (at most 14% of a case's largest), and the other two methods', with the shared correction, by up to 0.04 (at most 42%). In two, a higher cutoff with harder datasets moved them by up to 0.008 eV (5%). Those tests moved a lone guest's relaxation volume by up to 1.3 Å³ (20%). A harder search with the same potential, from another seed, found no lower pair in 6 of 6 cases. All these tests were in Al or Cu, but for one of the self-consistent mesh in Mo. Halving the smearing moves a binding energy by 0.005 eV on average (5% of a weak one), and by up to 0.025. No second code has repeated these values.", "host's_volume_per_atom_Å³": {"r²SCAN": 10.84, "PBEsol": 10.37, "RPBE": 11.2}, "lone_guests_in_r²SCAN": {"Mn": {"site": "in place of Co", "neighbours_Å": "12 Co at 2.53", "off_its_site_Å": 0.0, "Bader_charge": 0.49, "moment_μB": 3.44, "relaxation_volume_Å³": 2.7, "principal_elastic_dipoles_eV": [3.6, 3.6, 3.6]}}, "pairs": [{"distance_Å": 2.6, "binding_energy_eV": {"r²SCAN": -0.071, "PBEsol": -0.041, "RPBE": -0.053}, "of_which_the_corrections_eV": {"for_images": 0.005, "to_the_densest_mesh": 0.003}, "r²SCAN": {"their_sites'_distance_Å": 2.48, "shared_neighbours": 4, "change_in_relaxation_volume_Å³": 0.2, "host's_largest_move_Å": 0.06, "first Mn": {"neighbours_Å": "1 Co at 2.49, 4 Co at 2.51, 2 Co at 2.52, 4 Co at 2.56", "off_its_site_Å": 0.06, "Bader_charge": 0.47, "moment_μB": 3.45}, "second Mn": {"neighbours_Å": "1 Co at 2.49, 4 Co at 2.51, 2 Co at 2.52, 4 Co at 2.56", "off_its_site_Å": 0.06, "Bader_charge": 0.47, "moment_μB": 3.45}}}, {"distance_Å": 3.52, "binding_energy_eV": {"r²SCAN": -0.053, "PBEsol": -0.023, "RPBE": -0.026}, "of_which_the_corrections_eV": {"for_images": 0.003, "to_the_densest_mesh": 0.004}, "r²SCAN": {"their_sites'_distance_Å": 3.51, "shared_neighbours": 4, "change_in_relaxation_volume_Å³": 0.1, "host's_largest_move_Å": 0.06, "first Mn": {"neighbours_Å": "4 Co at 2.52, 8 Co at 2.53", "off_its_site_Å": 0.0, "Bader_charge": 0.49, "moment_μB": 3.45}, "second Mn": {"neighbours_Å": "4 Co at 2.52, 8 Co at 2.53", "off_its_site_Å": 0.0, "Bader_charge": 0.49, "moment_μB": 3.45}}}, {"distance_Å": 4.31, "binding_energy_eV": {"r²SCAN": -0.046, "PBEsol": -0.026, "RPBE": -0.033}, "of_which_the_corrections_eV": {"for_images": 0.004, "to_the_densest_mesh": 0.003}, "r²SCAN": {"their_sites'_distance_Å": 4.3, "shared_neighbours": 2, "change_in_relaxation_volume_Å³": 0.1, "host's_largest_move_Å": 0.05, "first Mn": {"neighbours_Å": "2 Co at 2.51, 5 Co at 2.52, 5 Co at 2.53", "off_its_site_Å": 0.01, "Bader_charge": 0.49, "moment_μB": 3.43}, "second Mn": {"neighbours_Å": "2 Co at 2.51, 5 Co at 2.52, 5 Co at 2.53", "off_its_site_Å": 0.01, "Bader_charge": 0.49, "moment_μB": 3.43}}}, {"distance_Å": 4.98, "binding_energy_eV": {"r²SCAN": 0.0, "PBEsol": -0.001, "RPBE": -0.011}, "of_which_the_corrections_eV": {"for_images": 0.005, "to_the_densest_mesh": 0.003}, "r²SCAN": {"their_sites'_distance_Å": 4.97, "shared_neighbours": 1, "change_in_relaxation_volume_Å³": 0.1, "host's_largest_move_Å": 0.04, "first Mn": {"neighbours_Å": "1 Co at 2.49, 5 Co at 2.52, 6 Co at 2.53", "off_its_site_Å": 0.0, "Bader_charge": 0.49, "moment_μB": 3.43}, "second Mn": {"neighbours_Å": "1 Co at 2.49, 5 Co at 2.52, 6 Co at 2.53", "off_its_site_Å": 0.0, "Bader_charge": 0.49, "moment_μB": 3.43}}}], "greatest_binding_energy_of_these_eV": {"r²SCAN": 0.0, "PBEsol": -0.001, "RPBE": -0.011}, "the_methods'_agreement": {"the_closest_form": "repels in r²SCAN, PBEsol and RPBE", "each_method's_lowest_form": "is within 0.02 eV of no binding in r²SCAN, PBEsol and RPBE", "methods_that_prefer_another_form_than_r²SCAN's_by_over_0.02_eV": "none"}, "atoms_near_r²SCAN's_lowest_pair_Å": "Mn 0.00 0.00 0.00; Mn 0.00 -3.52 -3.52; Co 0.00 -1.76 -1.76; Co 0.00 1.78 1.78; Co 0.00 -5.30 -5.30; Co -1.79 1.78 0.00; Co -1.79 0.00 1.78; Co 1.79 1.78 0.00; Co 1.79 0.00 1.78; Co -1.79 -3.52 -5.30; Co -1.79 -5.30 -3.52; Co 1.79 -3.52 -5.30; Co 1.79 -5.30 -3.52; Co 0.00 -1.79 1.78; Co 0.00 1.78 -1.79; Co 0.00 -1.73 -5.30; Co 0.00 -5.30 -1.73; Co -1.79 -1.78 0.00; Co -1.79 0.00 -1.78; Co 1.79 -1.78 0.00; Co -1.79 -1.73 -3.52; Co 1.79 0.00 -1.78; Co -1.79 -3.52 -1.73; Co 1.79 -1.73 -3.52; Co 1.79 -3.52 -1.73", "doubts": ["r²SCAN overstates cobalt's moment, which may shift these energies. In this host it often binds close pairs with C or N far more strongly than the other two methods, by enough to change the sign."], "run_times": ["a reference's energy against its size, by r²SCAN in VASP (1 atoms): 170 s on 32 vCPUs (AMD EPYC).", "a reference's energy against its size, by PBEsol in VASP (1 atoms): 71 s on 32 vCPUs (AMD EPYC).", "a reference's energy against its size, by RPBE in VASP (1 atoms): 87 s on 32 vCPUs (AMD EPYC).", "a relaxation by r²SCAN at the quick settings, in VASP, 7 runs (108 atoms): 1,500 to 5,078 s each on 32 vCPUs (AMD EPYC, Intel Xeon).", "the strained host, for its stiffness, by r²SCAN in VASP, 6 runs (1 atoms): 1,172 to 3,256 s each on 32 vCPUs (AMD EPYC).", "tests of the perfect cell for a distortion and a moment, by r²SCAN in VASP (108 atoms): 7,159 s on 32 vCPUs (AMD EPYC).", "a single point by r²SCAN at the final settings, and on a denser mesh with its density held, in VASP, 7 runs (108 atoms): 2,373 to 25,912 s each on 32 vCPUs (AMD EPYC, Intel Xeon).", "a search with the learned potential PET-MAD, 2 runs: 45 to 52 s each on 8 vCPUs (AMD EPYC).", "a single point by PBEsol at the final settings, in VASP, 6 runs (108 atoms): 699 to 5,856 s each on 32 vCPUs (AMD EPYC, Intel Xeon).", "a single point by RPBE at the final settings, in VASP, 6 runs (108 atoms): 749 to 8,442 s each on 32 vCPUs (AMD EPYC, Intel Xeon)."]}